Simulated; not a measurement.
{"capacitor": "A film of wurtzite Al₀.₆₇Sc₀.₃₃N (0001), 6 cation planes thick, at the polar bulk's lattice, between Ru(0001) electrodes", "model": "It's a periodic stack at 0 K, which starts as one domain with abrupt, coherent interfaces, though the search may move their outermost anions. One slab of the electrode joins the film's top to the next image's bottom, which shorts the capacitor. The cell's area is 82.9 Å², each plane has 9 of the film's cations, and the electrodes are strained onto it. The alloy is one ordered arrangement, with the same composition in every layer, and its rarer cations in zigzag chains of neighbours across the film, so its gap can differ from a random alloy's. Unless a change is named, the film starts stoichiometric, in whole bilayers. Polarisation is counted from the flat, layered form's, so it points to the metal-polar face.", "method": "Plane-wave PAW DFT in VASP 6.6.1 at 520 eV, with 2 irreducible k-points, Gaussian smearing of 0.15 eV and no spin. For each face the learned potential PET-MAD proposed structures, from a basin-hopping search of the registry and the outermost atoms' places, at one orientation of the electrode. Where it found several low ones, they were ranked by three DFT steps each, in a film of 6 cation planes whose middle was held as in the bulk. The whole stack's atoms and its third cell vector were then relaxed in r²SCAN+rVV10, with PET-MAD proposing the steps. Every other method is a single point on that structure. A barrier is the distance from the Fermi level to the film's band edge, extrapolated to its outermost cations along the straight line of the electrostatic potential at its middle's atoms, whose slope is the field. In a polar (001) fluorite that line is fitted with a tail from each face, which falls to 31% a plane, so its field is the one that the middle would have without the faces' distortions. r²SCAN+rVV10's edges are those of a crystal that repeats the film's middle, on a Γ-centred mesh and without spin–orbit coupling. Each other method's edges are those, moved by its difference from r²SCAN+rVV10 in the bulk. r²SCAN+rVV10, PBEsol, LDA and RPBE, whose gaps are too small, are each self-consistent in the whole stack, as is TASK, whose gap is wider. The values with HSE06's edges keep r²SCAN+rVV10's potential and Fermi level in the stack. The polarisation is the Berry phase of the crystal that repeats the middle, and the displacement field adds the electrons' response to the film's field, by PBEsol's optical permittivity. A layer's offset is null where it lacks a fifth or more of the bulk's anions. A contact is a pair within 1.2 times the sum of its covalent radii, and isn't a bond where anions lie between two metals.", "known_errors": "These ideal interfaces miss our marks against measured ones, which are rough, oxidised and full of defects. Our 52 barriers with HSE06's edges are a mean of 0.6 eV (28%) off, counting three that we couldn't calculate as wholly wrong, and their changes between electrodes 0.47 eV (94%), with 71% of signs right. In GaN the Fermi level always came out too near the valence band, by up to 1.2 eV. In our own tests, HSE06 in the whole stack differed from its edges alone by a mean of 0.15 eV, and by up to 0.7 (25%). An electrode twice as thick moved two stacks' barriers by up to 0.07 eV (3%), and Quantum ESPRESSO matched VASP's PBEsol barriers to a mean of 0.01 eV (under 1%). The barriers' changes on switching also miss our mark. Eight are a mean of 0.7 eV (130%) from measured ones, which is worse than guessing no change. SrRuO₃'s screening length on BaTiO₃ is 2.1 and 3.4 times two measured ones. An electrode twice as thick moved two stacks' changes by 0.05 eV (14 and 10%). Faces of nearly the same energy can have very different barriers, and the search can miss a lower one. Between HfO₂, Hf₀.₅Zr₀.₅O₂ and ZrO₂ on one electrode, beyond the usual shift between those films, 30% of the barriers differed by over 0.25 eV (14% of their mean), and the worst by 2.5 eV, which can reverse the change on switching. So such a difference may come from the face that was found, and not from the film or electrode.", "doubts": ["Some of these results are doubtful; see the notes after them."], "the_film's_bulk": {"lattice": "stress-free", "atoms_in_its_cell": 12, "that_cell's_r²SCAN+rVV10_edges_A": [5.636, 5.657, 4.96], "angles_deg": [90.0, 90.0, 119.9], "gaps_eV": {"r²SCAN+rVV10": 3.28, "PBEsol": 2.8, "LDA": 2.75, "RPBE": 2.94, "TASK": 3.93, "HSE06": 4.2}, "the_polar_phase's_r²SCAN+rVV10_polarisation_across_the_film_uC_per_cm2": 106.3, "its_PBEsol_optical_permittivity": 5.7}, "the_electrodes": {"crystal": "hcp Ru", "face": "Ru(0001)", "r²SCAN+rVV10_bulk_a_b_c_A": [2.699, 2.699, 4.255], "principal_strains_to_fit_the_film_percent": [0.8, 0.3], "atomic_planes": 6, "atoms_in_its_first_plane": {"Ru": 13}}, "on_switching": {"about": "The downward state is the upward one inverted. Each polarity has its own lowest interfaces, so these include any change in their bonding or registry, which a real electrode may not follow. The effective screening length is ε₀ times the barrier's change over the displacement field's, and is negative where that bonding outweighs the imperfect screening."}, "polarised_upwards": {"outcome": "It stays polar, with 102% of the bulk's polarisation across its middle.", "between_the_outermost_cation_planes_A": 12.46, "barriers_at_the_bottom_and_top_eV": {"HSE06's edges on r²SCAN+rVV10's line-up": {"for_electrons": [1.61, 2.11], "for_holes": [2.54, 2.04]}, "r²SCAN+rVV10": {"for_electrons": [1.28, 1.78], "for_holes": [1.96, 1.46]}, "PBEsol": {"for_electrons": [0.99, 1.48], "for_holes": [1.76, 1.27]}, "LDA": {"for_electrons": [0.96, 1.43], "for_holes": [1.74, 1.27]}, "RPBE": {"for_electrons": [1.1, 1.58], "for_holes": [1.8, 1.31]}, "TASK": {"for_electrons": [1.67, 2.18], "for_holes": [2.21, 1.7]}, "PBEsol_on_a_finer_k-mesh": {"for_electrons": [1.0, 1.46], "for_holes": [1.75, 1.29]}}, "r²SCAN+rVV10_in_the_middle": {"upward_polarisation_of_its_structure_at_no_field_uC_per_cm2": 108.3, "upward_displacement_field_uC_per_cm2": 110.3, "strain_across_the_film_percent": 0.3}, "r²SCAN+rVV10_cation_planes_from_the_bottom": {"height_A": [0.0, 2.48, 4.97, 7.47, 9.94, 12.46], "cations'_offset_above_their_layer's_anions_A": [0.51, 0.51, 0.52, 0.52, 0.51, 0.56], "that_offset_in_the_bulk_A": [0.5, 0.5, 0.5, 0.5, 0.5, 0.5], "states_at_the_Fermi_level_per_eV_and_cation": [0.027, 0.0027, 0.00064, 0.0013, 0.013, 0.05], "cations'_mean_Bader_charge_e": [2.2, 2.23, 2.23, 2.22, 2.22, 2.12]}, "r²SCAN+rVV10_interfaces": {"bottom": {"outermost_cations_to_the_electrode's_first_plane_A": 2.56, "that_plane's_buckling_A": 0.21, "outermost_non-metals'_heights_beyond_those_cations_A": {"N": [0.26, 0.27, 0.28, 0.44, 0.49, 0.56, 0.71, 0.77, 0.81]}, "contacts_from_the_film_to_the_electrode": [{"pair": "N–Ru", "per_nm2": 16.9, "shortest_and_mean_A": [2.06, 2.29]}, {"pair": "Al–Ru", "per_nm2": 13.3, "shortest_and_mean_A": [2.69, 2.91]}, {"pair": "Sc–Ru", "per_nm2": 13.3, "shortest_and_mean_A": [2.69, 3.13]}], "Bader_charge_of_the_electrode's_nearer_half_e_per_nm2": 2.07, "outermost_non-metals'_mean_Bader_charges_e": {"N": -1.92}, "search": "PET-MAD relaxed 192 structures, and DFT tried 2. In J/m² over the chosen one they had 0.00, 0.30 in r²SCAN+rVV10, roughly, and 0.00, 0.29 on PET-MAD."}, "top": {"outermost_cations_to_the_electrode's_first_plane_A": 2.54, "that_plane's_buckling_A": 0.17, "outermost_non-metals'_heights_beyond_those_cations_A": {"N": [-0.6, -0.6, -0.59, -0.59, -0.56, -0.55, -0.55, -0.54, -0.45]}, "contacts_from_the_film_to_the_electrode": [{"pair": "Al–Ru", "per_nm2": 15.7, "shortest_and_mean_A": [2.6, 2.87]}, {"pair": "Sc–Ru", "per_nm2": 14.5, "shortest_and_mean_A": [2.77, 3.24]}], "Bader_charge_of_the_electrode's_nearer_half_e_per_nm2": -4.26, "outermost_non-metals'_mean_Bader_charges_e": {"N": -2.2}, "search": "PET-MAD relaxed 192 structures, and DFT tried 2. In J/m² over the chosen one they had 0.00, 0.01 in r²SCAN+rVV10, roughly, and 0.00, 0.03 on PET-MAD."}}, "r²SCAN+rVV10_structure": {"formula": "Al36N54Sc18Ru78", "cell_A": [[0.0, 9.81, 0.0], [-8.455, 4.905, 0.0], [-1.925, 4.425, 28.065]], "only_these_atoms_are_printed": "those from 0.7 Å inside the outermost cations' planes to 3.7 Å outside", "atoms_x_y_z_A": "Ru -5.31 6.38 -2.68; Ru -3.45 8.25 -2.65; Ru -2.84 5.74 -2.64; Ru -6.08 8.91 -2.61; Ru -1.44 10.23 -2.60; Ru -2.12 2.92 -2.57; Ru -4.61 3.67 -2.55; Ru -0.84 7.59 -2.53; Ru -4.04 10.81 -2.53; Ru -7.97 7.16 -2.52; Ru -6.67 11.64 -2.50; Ru -7.18 4.53 -2.49; Ru -0.29 4.89 -2.47; N -3.86 6.68 -0.81; N -1.08 1.79 -0.77; N -6.66 7.97 -0.71; N -3.89 3.19 -0.56; N -1.06 7.93 -0.49; N -6.66 11.60 -0.44; N -3.64 9.84 -0.28; N -6.55 4.87 -0.27; N -0.69 4.86 -0.26; Sc -2.80 4.90 -0.08; Sc -0.16 9.76 -0.04; Sc -5.72 9.82 -0.04; Al -5.66 6.52 -0.01; Al -2.85 1.71 0.00; Al -8.42 8.10 0.00; Al -2.84 8.12 0.02; Al -5.67 13.06 0.07; Al -8.42 11.45 0.09; N -5.55 12.90 11.86; N -8.39 11.56 11.86; N -2.74 8.03 11.87; N -2.74 1.76 11.88; N -0.14 9.78 11.91; N -2.99 4.89 11.91; N -5.55 6.68 11.92; N -8.38 7.99 11.93; N -5.83 9.79 12.01; Sc -6.53 4.87 12.40; Sc -0.95 4.88 12.41; Sc -3.74 9.81 12.43; Al -0.94 8.15 12.46; Al -3.74 6.54 12.48; Al -3.76 3.24 12.49; Al -0.94 1.59 12.49; Al -6.61 11.46 12.50; Al -6.59 8.13 12.51; Ru -6.18 9.70 14.90; Ru -5.53 7.00 14.92; Ru -8.19 7.78 14.93; Ru -4.88 4.36 15.01; Ru -2.34 3.61 15.01; Ru -6.87 12.32 15.02; Ru -4.26 11.59 15.02; Ru -7.53 5.12 15.03; Ru -1.66 0.98 15.03; Ru -2.94 6.27 15.03; Ru -3.58 8.90 15.05; Ru -0.37 5.54 15.05; Ru -1.01 8.15 15.07"}}, "notes_on_the_results": {"doubts": ["The film is too thin for its middle to be clear of its faces' distortions. "]}, "run_times": ["r²SCAN+rVV10 relaxation of the film's bulk crystal in VASP (12 atoms): 1,844 s on 32 vCPUs (AMD EPYC).", "r²SCAN+rVV10, PBEsol, LDA, RPBE, TASK band edges of the film's bulk crystal in VASP (12 atoms): 82 s on 32 vCPUs (Intel Xeon).", "HSE06 band edges of the film's bulk crystal in VASP (12 atoms): 927 s on 32 vCPUs (AMD EPYC).", "r²SCAN+rVV10 Berry phases and PBEsol optical permittivity of the film's bulk crystal in VASP (12 atoms): 672 s on 32 vCPUs (AMD EPYC).", "r²SCAN+rVV10 relaxation of an electrode's bulk crystal in VASP (2 atoms): 217 s on 16 vCPUs (AMD EPYC).", "search for an interface's structure with the learned potential PET-MAD, 2 runs (150 atoms): 624 to 887 s each on 32 vCPUs (Intel Xeon).", "first relaxation of a capacitor with the learned potential PET-MAD, 3 runs (186 atoms): 15 to 19 s each on 8 vCPUs (AMD EPYC, Intel Xeon).", "r²SCAN+rVV10 relaxation of a capacitor in VASP, with steps from PET-MAD, 4 runs (186 atoms): 2,527 to 3,827 s each on 32 vCPUs (AMD EPYC, Intel Xeon).", "r²SCAN+rVV10 single point of a capacitor in VASP, with Bader charges by critic2 (186 atoms): 1,250 s on 32 vCPUs (AMD EPYC).", "PBEsol, LDA, RPBE single points of a capacitor in VASP (186 atoms): 1,870 s on 32 vCPUs (AMD EPYC).", "PBEsol single point of a capacitor in VASP (186 atoms): 1,428 s on 32 vCPUs (AMD EPYC).", "r²SCAN+rVV10 single point of a capacitor with spin in VASP (186 atoms): 6,853 s on 32 vCPUs (AMD EPYC).", "TASK single point of a capacitor in VASP (186 atoms): 1,449 s on 32 vCPUs (AMD EPYC).", "r²SCAN+rVV10 band edges and Berry phase of a crystal that repeats the film's middle in VASP (12 atoms): 201 s on 32 vCPUs (AMD EPYC)."]}